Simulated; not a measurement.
{"defect": "interstitial O", "place": "6.7 Å into the Ge from interface 2, the lower (001) face of Ge under Al₂O₃", "stack": "Al₂O₃ on Ge(001)", "series": ["interstitial O in a stack of Al₂O₃ on Ge(001), by its depth at interface 2, the lower (001) face of Ge under Al₂O₃"], "model": "The clean cell has 242 atoms and is 11.4 × 11.4 Å in the plane. It repeats 17 Å of Ge and 13 Å of amorphous Al₂O₃, with no vacuum. The cell is a periodic stack of 17 Å of Ge(001), at its own r²SCAN lattice in the plane, and 13 Å of amorphous Al₂O₃, of about 3.1 g/cm³. The channel's two faces have 25 Ge–O and 4 Ge–H bonds, and 2 Ge–Ge between their own atoms. The film has just enough oxygen to close every shell. The learned potentials NEP89 and PET-MAD melted the film and cooled it over about 140 ps, with restraints that kept the faces' chosen bonds, the layers and a small dipole, and kept it from crystallising. It was chosen from several such quenches for a clean gap and a weak field in the channel, in r²SCAN. r²SCAN made and undid 12 defects in it, to let it settle, and relaxed its atoms and its period. A real interface has many local structures, and this is only one model. ", "method": "Plane-wave PAW DFT in our DFT code, with waves that fade out about a cutoff of 510 eV and end at 561, the one k-point (¼, ¼, ¼) and 0.01 eV of Gaussian smearing. The meta-GGA r²SCAN and the screened hybrid HSE06 each relaxed all the atoms, at a fixed lattice. The learned potential PET-MAD, which knows no charge, relaxed 68 starts near this site and proposed 29 forms. Rough neutral single points, and then the relaxed states' orbitals, suggested which charges could be stable with the Fermi level between about -0.3 and 1.1 eV on HSE06's scale below. No charge past ±4 was tried, nor past ±2 in a cell that differs from the clean one only by an O atom or an added H. r²SCAN relaxed the likeliest forms, and some that were built by rule, with the charge +1, 0, −1 or −2. In each charge that it held, it also relaxed any new form among the lowest two that another learned potential found from those forms and 32 or more distortions. That search had two rounds, whose starts and forms are counted together, repeats included. The second had more and other distortions, and handed up to twice as many forms to r²SCAN. HSE06 relaxed the lowest of them and further starts, with the charge +1, 0 or −2. Each charge's lowest state was then solved again, in every functional, with a free spin and a search for lower electronic states. A charge counts only if it stays at the defect. Its periodic images are removed by this study's own solution of Komsa and Pasquarello's model, with a Gaussian charge and a fitted dipole between layers of calculated permittivity, lined up at the far atoms. As a check, HSE06 relaxed each state again in a cell of twice the area, without that search. A layer's band edges are calculated apart, in the same functional on a k-mesh, and lined up by the potential at its inner atoms. They are the bulk material's, and lack a thin layer's confinement, though a monolayer's are those of the lone sheet. A crystal's have r²SCAN's shift from spin–orbit coupling, which nothing else has, and a glass's lie in the tails of its bands. No energy has vibrations or temperature.", "known_errors": "Against 10 measured levels of dangling bonds at Si and SiC under SiO₂, HSE06 was 0.58 eV off on average (28% of the gap). That failed our check, as it did no better between like cases than predicting no change. On Si its +1/0 levels were on average 0.31 eV too low (28%), and its 0/−1 levels 0.13 eV too high (12%). On SiC those of a C adatom over a second-layer C, which may not be the measured centre, were 2.01 eV too high (62%). Against 46 measured levels of main-group defects in bulk crystals, placed in the middle of such stacks' channels, HSE06 gave a value for 43, and was 0.13 eV off on average (7% of the gap). That missed our marks, but beat predicting no change between like cases. Against 24 measured levels of transition metals placed likewise, HSE06 was 0.18 eV off on average (13% of the gap). That passed our check. Against 9 measured levels in insulators, which are less surely assigned, HSE06 gave a value for 7, and was 0.54 eV off on average (8% of the insulator's calculated gap), mostly too low. That missed our marks, but beat predicting no change between like cases. Against 36 measured valence offsets at insulators, HSE06 was 0.73 eV off on average (36% of their size), mostly too low. That missed our marks, but beat predicting no change between like cases. HSE06's isotropic hyperfine couplings were a median of 22% from 9 measured ones. That missed our marks, but beat predicting no change between like cases. This stack's HSE06 barrier for holes from Ge into amorphous Al₂O₃, as a mean over its interfaces, is 0.90 eV (28%) under one laboratory's measurement. A 4×4 k-mesh moved r²SCAN's formation energies of seven defects by up to 0.03 eV (about 1%) in a stack on Si that is 12 Å wide, and a Si vacancy's by 0.18 eV (about 5%) in one of 11 Å. The search for forms had one round unless the method says two, and it can miss a lower one, above all in a glass. After one round, a harder search put some charge over 0.1 eV lower in r²SCAN in 18 of 70 random defects, by 0.55 eV on average (19% of those formation energies) and up to 1.3. After two, a third round did so in 8 of 50 others, by 0.47 eV on average (23% of those formation energies) and up to 1.0. A state with fewer than two unpaired electrons had our DFT code's light search for lower electronic states, and its standard one lowered none of 180 such states. In 139 defects, VASP's r²SCAN levels on the same structures differed by 0.02 eV on average (0.8% of the first layer's HSE06 gap).", "notes": ["A cell of twice the area moves HSE06's energy of charge 0 by +0.19 eV, so the values aren't converged to better than that.", "None of the other charges that were tried gave HSE06 a deep level in that range. This cell can't show a shallow level."], "conventions": "Edges, levels and orbitals count from each functional's own valence edge of Ge, where that layer comes nearest to the defect. A formation energy has the Fermi level there, and exchanges atoms with O₂ molecules. Atoms keep their numbers in the clean stack. The near atoms' places count from the defect's centre, with z across the layers. Each is at its periodic image nearest that, so a bond may cross the cell's edge. An IAO charge is an atom's charge in our DFT code's intrinsic atomic orbitals.", "band_edges_eV": {"HSE06": {"Ge": {"valence": 0.0, "conduction": 0.67}, "amorphous Al₂O₃": {"valence": -2.25, "conduction": 3.18}}, "HISS": {"Ge": {"valence": 0.0, "conduction": 0.93}, "amorphous Al₂O₃": {"valence": -2.69, "conduction": 3.82}}, "TASK": {"Ge": {"valence": 0.0, "conduction": 0.73}, "amorphous Al₂O₃": {"valence": -1.77, "conduction": 4.34}}, "r²SCAN": {"Ge": {"valence": 0.0, "conduction": 0.26}, "amorphous Al₂O₃": {"valence": -1.65, "conduction": 2.73}}, "G₀W₀ from HSE06, in the bulk crystal, on HSE06's scale, with no like correction to the defect's levels": {"known_error": "G₀W₀'s edges aren't shown to be better than the hybrids'.", "Ge": {"valence": -0.51, "conduction": 0.27}}}, "lowest held charges as the Fermi level rises through the gap of Ge": {"HSE06": ["0"], "HISS": ["0"], "TASK": ["0"], "r²SCAN": ["0"]}, "charge_states": [{"charge": "0", "in_HSE06": {"net_spin_moment_mu_B": 0, "atoms": [{"atom": "O243", "bonds_angstrom": {"Ge34": 1.763, "Ge45": 1.764}, "bond_angles_degrees": [142.8], "iao_charge": -0.83}, {"atom": "Ge34", "bonds_angstrom": {"O243": 1.763, "Ge44": 2.423, "Ge26": 2.427, "Ge31": 2.436}, "bond_angles_degrees": [87.8, 106.5, 110.7, 114.1, 116.9, 116.9], "iao_charge": 0.46, "iao_charge_in_the_clean_stack": 0.0}, {"atom": "Ge45", "bonds_angstrom": {"O243": 1.764, "Ge53": 2.422, "Ge37": 2.428, "Ge50": 2.455}, "bond_angles_degrees": [91.8, 96.7, 114.5, 115.3, 116.1, 119.3], "iao_charge": 0.46, "iao_charge_in_the_clean_stack": 0.0}], "new_bonds_angstrom": {"Ge34–O243": 1.76, "Ge45–O243": 1.76}, "broken_bonds_angstrom": {"Ge34–Ge45": 3.34}, "largest_move_of_a_host_atom_angstrom": {"within 5 Å": 0.46, "beyond": 0.2}, "included_correction_for_periodic_images_eV": 0.0, "near_atoms_angstrom": {"O243": [0.0, 0.0, 0.0], "Ge34": [-1.41, 0.67, -0.82], "Ge45": [0.51, -1.27, 1.11], "Ge31": [0.12, 1.99, -2.18], "Ge53": [1.79, 0.3, 2.44], "Ge37": [1.76, -2.58, -0.51], "Ge44": [-2.68, 1.86, 0.87], "Ge26": [-2.66, -1.08, -1.95], "Ge39": [1.56, 3.15, -0.52], "Ge48": [3.03, 1.72, 0.88], "Ge50": [-1.19, -2.54, 2.35], "Ge30": [3.01, -1.04, -2.0], "Ge21": [1.54, 0.41, -3.43], "Ge63": [0.26, 1.75, 3.67], "Ge52": [-1.19, 3.18, 2.29], "Ge18": [-1.11, -2.41, -3.3], "Ge29": [0.23, -3.89, -1.88]}}, "change of HSE06's formation energy in a cell of twice the area, eV": 0.19, "higher_forms_without_the_electronic_search": {"r²SCAN": [{"eV_higher": 0.13, "net_spin_moment_mu_B": 0, "new_bonds_angstrom": {"Ge33–O243": 1.77, "Ge42–O243": 1.78}, "broken_bonds_angstrom": {"Ge33–Ge42": 3.3}}, {"eV_higher": 0.19, "net_spin_moment_mu_B": 0, "new_bonds_angstrom": {"Ge36–O243": 1.77, "Ge42–O243": 1.77}, "broken_bonds_angstrom": {"Ge36–Ge42": 3.32}}, {"net_spin_moment_mu_B": 0, "new_bonds_angstrom": {"Ge45–O243": 1.78, "Ge50–O243": 1.78}, "broken_bonds_angstrom": {"Ge45–Ge50": 3.32}}, {"net_spin_moment_mu_B": 0, "new_bonds_angstrom": {"Ge42–O243": 1.78, "Ge50–O243": 1.78}, "broken_bonds_angstrom": {"Ge42–Ge50": 3.3}}]}}], "to_add_to_HSE06's_formation_energies_eV": {"with O from amorphous Al₂O₃ that is in equilibrium with the element Al": 5.0}, "HSE06's levels beyond that range, without the electronic search, eV": {"0/−2": 1.45}, "charges_tried_and_not_held": {"HSE06": {"+1": "a hole lay in the stack's own filled states, wholly or in part"}, "r²SCAN": {"+1": "a hole lay in the stack's own filled states, wholly or in part", "−1": "a hole lay in the stack's own filled states, wholly or in part"}}, "agreement_of_the_functionals": {"formation_energies_of_one_sign": "1 of 1"}, "run_times": ["r²SCAN relaxation in our DFT code (242 atoms): 102 s on 16 vCPUs (AMD EPYC).", "search of the defect's forms with the learned potential PET-MAD, 2 runs (243 atoms): 278 to 386 s each on 16 vCPUs (AMD EPYC, Intel Xeon).", "r²SCAN single point with a search for lower states in our DFT code (242 atoms): 150 s on 16 vCPUs (AMD EPYC).", "r²SCAN rough single points on the proposed forms in our DFT code, 8 runs (243 atoms): 77 to 378 s each on 16 vCPUs (AMD EPYC, AMD EPYC 9755, Intel Xeon, Intel Xeon 6975P-C).", "r²SCAN relaxation in our DFT code, 16 runs (242 to 243 atoms): 12 to 26 s each on one H100.", "relaxations with a learned potential, and not DFT, 4 runs (243 atoms): 4 to 13 s each on one shared H100.", "r²SCAN single point with a search for lower states in our DFT code, 2 runs (243 atoms): 13 to 14 s each on one H100.", "HSE06 relaxation in our DFT code (242 atoms): 231 s on 32 vCPUs (AMD EPYC).", "HSE06 single point with a search for lower states in our DFT code, 2 runs (242 to 243 atoms): 51 to 56 s each on one H100.", "HSE06 relaxation in our DFT code, 5 runs (243 to 485 atoms): 18 to 61 s each on one H100.", "HISS single point with a search for lower states in our DFT code (243 atoms): 59 s on one H100.", "HISS single point with a search for lower states in our DFT code (242 atoms): 83 s on one H200.", "TASK single point with a search for lower states in our DFT code (243 atoms): 15 s on one H100.", "TASK single point with a search for lower states in our DFT code (242 atoms): 160 s on 16 vCPUs (AMD EPYC)."]}